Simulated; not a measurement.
{"formula": "Ba2ZnAs2", "space_group": "Cmc2_1", "property": "orbital make-up of the electronic states", "method": {"name": "r²SCAN+rVV10, with Löwdin's projections of the states", "program": "our DFT code", "known_error": "In our tests on 61 crystals, our DFT code and VASP agreed within 0.05 eV on a centre and 1 point on a share nine times in ten, but another choice of orbitals often changes a share by 10 to 60% of itself, and typically moves a centre by 0.1 eV, or by 0.3 for an early metal's d and 0.7 for a metal's p."}, "notes": ["Our DFT code projects the states on free atoms' orbitals, made orthogonal by Löwdin's method, and our own script averages over energy, so counts and shares are approximate.", "A shell's centre is the mean energy of the middle 80% of its filled states, over all its element's atoms, and its marks are the means around their 10% and 90% points. Its count includes its share of the bonds, so a formally empty shell has one too.", "In our tests against measurement (in arXiv:1505.05245 and arXiv:2007.11150), r²SCAN put the d states of Zn and Cd 1.6 to 3.2 eV too high.", "Energies are from the valence-band top, and states are counted down to −17 eV. A shell may have gaps between its marks, so its centre is a mean and needn't be a level. Weight in a distant band can pull a mark far out, and the centre too.", "The shares of the highest filled and the lowest empty state are means over any states that are degenerate with them. Those within 0.3 eV can differ, since a flatter band nearby can outweigh that state.", "The rest of the states lies in shells that aren't named, such as most elements' outer s, or in no orbital, as between the atoms. Most metals' empty p shells aren't projected on, so their neighbours' counts and shares take in part of that weight.", "The empty d shell of Ba is projected on for the shares, and not for the counts.", "The d shell of Ba is wide enough to take in part of the neighbours' states, so its weight in the filled states can be too high.", "These states are calculated without spin–orbit coupling, which would split Ba 5p."], "caution": "The crystal's structure or ground state is in some doubt; see the notes after the results.", "values": {"filled_shells": {"Ba 5p": {"electrons_per_atom": 6.0, "centre_eV": -13.44, "lower_mark_eV": -13.8, "upper_mark_eV": -12.6}, "Zn 3d": {"electrons_per_atom": 10.0, "centre_eV": -7.31, "lower_mark_eV": -7.4, "upper_mark_eV": -7.1}, "As 4s": {"electrons_per_atom": 1.8, "centre_eV": -9.99, "lower_mark_eV": -11.5, "upper_mark_eV": -7.7}, "As 4p": {"electrons_per_atom": 4.8, "centre_eV": -1.74, "lower_mark_eV": -4.1, "upper_mark_eV": -0.8}}, "shares_within_0.3_eV_of_the_valence_band_top_percent": {"As 4p": 81, "Ba 5d": 14, "Zn 3d": 1, "the rest": 4}, "shares_within_0.3_eV_of_the_conduction_band_bottom_percent": {"Ba 5d": 69, "As 4p": 10, "As 4s": 1, "the rest": 19}, "shares_of_the_highest_filled_state_percent": {"As 4p": 87, "Ba 5d": 8, "Zn 3d": 1, "the rest": 3}, "shares_of_the_lowest_empty_state_percent": {"Ba 5d": 72, "As 4p": 9, "the rest": 19}}, "structure": {"cell": {"a": 4.396, "b": 18.194, "c": 7.888}, "sites": [["Ba", "4a", 0, 0.029, 0], ["Ba", "4a", 0, 0.2094, 0.316], ["Zn", "4a", 0, 0.3837, 0.098], ["As", "4a", 0, 0.1607, 0.7201], ["As", "4a", 0, 0.4258, 0.799]], "relaxed_in": "r²SCAN+rVV10", "starting_structure": "a calculated one from the Alexandria database"}, "ground_state": {"method": "r²SCAN+rVV10", "program": "our DFT code", "energy_above_hull_meV_per_atom": 38, "magnetic_order": "none"}, "notes_on_the_results": {"notes": ["The highest energy at which Ba 5p holds most of the states is −12.94 eV, and the next band begins 2.05 eV above that.", "The remaining notes are on the crystal's structure and ground state.", "The crystal lies 38 meV per atom above another structure of this formula, a measured one (COD 4315625) in space group Ibam.", "In r²SCAN+rVV10, a gap as narrow as this crystal's is often half the real one, or less."]}, "run_times": {"this_property": ["Our DFT code, r²SCAN+rVV10 single point with density of states, 2 runs (10 atoms, 196 k-points, 1,183-point k-mesh for the density of states): 46 to 59 s each on 16 vCPUs (AMD EPYC).", "Of these, the runs added for the analysis of the shells (methods run: r²SCAN+rVV10) used 12 vCPU-minutes.", "Of these, the runs added for the analysis of the band edges (methods run: r²SCAN+rVV10) used 16 vCPU-minutes.", "A calculation may also rest on runs that weren't added for it."]}}